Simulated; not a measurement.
{"formula": "Ta4Nb2Au3C3", "space_group": "C2/c", "property": "Mössbauer parameters", "of": {"nucleus": "197Au"}, "method": {"name": "r²SCAN", "program": "dft", "known_error": "Those of linear gold(I) were 11 to 38% too small, and those of square-planar gold(III) up to 1.9 mm/s off, most of all where the measured one is near zero."}, "notes": ["Spin–orbit coupling is left out, which can move the gradients at and beside Ta and Au. In our tests it moved some heavy elements' by next to nothing, and Bi's in Bi₂Se₃ by over half.", "The line was fitted to shifts from −1.47 to +2.45 mm/s, so one outside that range may be further off."], "structure": {"cell": {"a": 9.442, "b": 5.454, "c": 14.16, "beta": 102.84}, "sites": [["Ta", "8f", 0.1119, 0.085, 0.086], ["Ta", "8f", 0.2221, 0.0824, 0.414], ["Nb", "8f", 0.0534, 0.4175, 0.913], ["Au", "4e", 0, 0.9242, 0.25], ["Au", "8f", 0.1705, 0.413, 0.2503], ["C", "4c", 0.25, 0.25, 0], ["C", "8f", 0.0844, 0.247, 0.5]], "relaxed_in": "r²SCAN", "starting_structure": "a calculated one from the Open Quantum Materials Database"}, "values": {"sites": {"Au1": {"isomer_shift_mm_per_s": null, "quadrupole_splitting_mm_per_s": -4.35, "Vzz_1e21_V_per_m2": -41.0, "asymmetry": 0.0, "Vzz_axis": "at 38° to its shortest bond (to Ta)"}, "Au2": {"isomer_shift_mm_per_s": null, "quadrupole_splitting_mm_per_s": -4.32, "Vzz_1e21_V_per_m2": -40.7, "asymmetry": 0.0, "Vzz_axis": "at 38° to its shortest bond (to Ta)"}}}, "ground_state": {"method": "r²SCAN", "program": "dft", "energy_above_hull_meV_per_atom": 25, "magnetic_order": "none"}, "notes_on_the_results": {"notes": ["The parameters are for atoms at rest. Velocities are for the γ ray of 77.3 keV. The splitting has the sign of eQVzz, for the ground level's tabulated quadrupole moment Q of +547 mb (Stone, IAEA, INDC(NDS)-0833, 2021). A site's number counts its element's sites in the structure's order.", "At Au1 the isomer shift comes out as +4.23 mm/s.", "At Au2 the isomer shift comes out as +4.26 mm/s.", "By Löwdin's projections in the DFT code, Au1's d orbitals hold 9.55 electrons, and dxy + dx²−y² − (dxz + dyz)/2 − dz² is +0.09, with z along the axis of Vzz; Au2's d orbitals hold 9.55 electrons, and dxy + dx²−y² − (dxz + dyz)/2 − dz² is +0.09, with z along the axis of Vzz. These counts move charge from anions to cations, so they compare only between sites with like neighbours, and to about 0.03 electron. A positive imbalance makes Vzz more positive, but uneven p orbitals, which aren't counted, often outweigh it.", "The isomer shift is against a source in Pt, from the density at the nucleus by a straight line that is fitted to the measured shifts of 12 sites. It misses those by nearly a fifth of their range, so the shift isn't given as a value."]}, "run_times": {"this_property": ["r²SCAN single point with electric field gradients (24 atoms, 576 k-points): 3.0 min on 16 vCPUs (Intel Xeon).", "r²SCAN single point with electric field gradients on a coarser k-mesh as a check (24 atoms, 243 k-points): 1.9 min on 4 vCPUs (Intel Xeon).", "r²SCAN single point (24 atoms, 243 k-points): 20 s on 16 vCPUs (AMD EPYC).", "Together these used 61 vCPU-minutes."]}}